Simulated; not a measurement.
{"formula": "EuRuRhGe2", "space_group": "I-4m2", "property": "Mössbauer parameters", "of": {"nucleus": "99Ru"}, "method": {"name": "r²SCAN", "program": "dft", "known_error": "In our tests its isomer shifts missed 11 measured ones by 0.06 mm/s on average, of a range of 1.9."}, "notes": ["The parameters are for atoms at rest. Velocities are for the γ ray of 89.4 keV. The coupling is eQVzz, for the excited level's tabulated quadrupole moment Q of +231 mb (Stone, IAEA, INDC(NDS)-0833, 2021).", "The hyperfine field rests on the calculated magnetic order, leaves out its orbital and dipolar parts, which can be as large, and isn't given as a value. In our tests on two oxides, with parallel spins, it was 0.9 and 2.9 times the measured one.", "The isomer shift is against Ru metal, from the density at the nucleus by a straight line that is fitted to the measured shifts of 11 sites. Four of those are complex ions, which we calculated in salts of our own choice. We haven't compared this nucleus's calculated couplings with measured ones.", "Spin–orbit coupling is left out, which can move the gradients at and beside Eu. In our tests it moved some heavy elements' by next to nothing, and Bi's in Bi₂Se₃ by over half.", "The gradients are those of the magnetic state, whose order, uneven filling of the orbitals or slight distortion can give a site a gradient or an asymmetry that the structure's symmetry forbids.", "The remaining notes are on the crystal's structure and ground state.", "r²SCAN puts Eu's filled 4f levels too high, which narrows the gap of a compound of divalent Eu or closes it, and its volume can be 5% too small. It also binds trivalent Eu too weakly, by about 0.6 eV for each Eu atom beyond its usual error, in our test against measurement.", "r²SCAN can choose the wrong magnetic order in a metal."], "caution": "The crystal's structure or ground state is in some doubt; see the notes after the results.", "structure": {"cell": {"a": 4.223, "c": 10.327}, "sites": [["Eu", "2a", 0, 0, 0], ["Ru", "2c", 0, 0.5, 0.25], ["Rh", "2d", 0, 0.5, 0.75], ["Ge", "4e", 0, 0, 0.3673]], "relaxed_in": "r²SCAN", "starting_structure": "a calculated one from the Open Quantum Materials Database"}, "values": {"sites": {"Ru": {"isomer_shift_mm_per_s": -0.48, "quadrupole_coupling_mm_per_s": 0.09, "Vzz_1e21_V_per_m2": 1.18, "asymmetry": 0, "Vzz_axis": "along c", "contact_hyperfine_field_T": null}}}, "ground_state": {"method": "r²SCAN", "program": "dft", "energy_above_hull_meV_per_atom": 0, "magnetic_order": "ferromagnetic", "kind_of_order_is_decided_in_this_method": false}, "notes_on_the_results": {"notes": ["At Ru the calculation gives a contact hyperfine field of −2.0 T, counted as positive along the crystal's net spin moment.", "By Löwdin's projections, Ru's d orbitals hold 7.49 electrons, and dxy + dx²−y² − (dxz + dyz)/2 − dz² is −0.19, with z along the axis of Vzz. These counts move charge from anions to cations, so they compare only between sites with like neighbours, and to about 0.03 electron. A positive imbalance makes Vzz more positive, but uneven p orbitals, which aren't counted, often outweigh it.", "The remaining notes are on the crystal's structure and ground state.", "The magnetic order is undecided, since the lowest states are too close to rank with confidence."]}, "run_times": {"this_property": ["r²SCAN single point with electric field gradients (5 atoms, 4,608 k-points, spin-polarised): 47 s on 16 vCPUs (AMD EPYC).", "r²SCAN single point with electric field gradients (5 atoms, 2,025 k-points, spin-polarised): 59 s on 4 vCPUs (AMD EPYC).", "r²SCAN single point (5 atoms, 12×12×12 k-mesh, spin-polarised): 62 s on 4 vCPUs (AMD EPYC).", "Together these used 21 vCPU-minutes."]}}